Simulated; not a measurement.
{"material": "amorphous Al₇₈Hf₂₂ oxide", "nominal_atomic_percent": {"Al": 29.89, "Hf": 8.43, "O": 61.69}, "how_its_cells_were_made": "The learned potential PET-MAD-S 1.6 cooled 6 melts of about 100 atoms (starting temperature 3700 to 4200 K) at 81 to 93 K/ps, with its pressure corrected to DFT's, to 45% of their starting temperature, and then to 300 K in a few ps. VASP, in r²SCAN+rVV10 without spin, then relaxed each glass's atoms and volume at 0 K. Springs kept the hot anions from pairing. So fast a quench leaves more disorder than a real glass has, and the composition may really crystallise or unmix.", "cells": 6, "density": {"method": "The volume that VASP's r²SCAN+rVV10 gave after the learned potential's quench.", "known_error": "It was 4% from the measured density (root mean square) in 45 oxide glasses and dense films.", "g_per_cm3": 4.89}, "thermal_conductivity": {"method": "Calculated by the harmonic theory of Allen and Feldman, in r²SCAN+rVV10 without spin, by our plane-wave PAW DFT code. That relaxed each cell's atoms again at its volume, to 0.003 eV/Å, and found its force constants by perturbation theory, at 500 eV and Γ. They were interpolated to 4×4×4 wavevectors, with the long-ranged forces of the Born charges. A mode's diffusivity sums its couplings to the others by the heat flux, and we gave that sum's delta function a Gaussian's standard deviation of 1.4 to 1.5 meV, which is four spacings of the lower half of the modes. The modes have Bose–Einstein statistics, and the structure is frozen at every temperature. Anharmonicity, the long free paths of sound waves, any electrons' heat and a film's interfaces are left out.", "known_error": "It usually reads low, and it failed its check on films. For about 55 bulk oxide glasses at room temperature, it gave a median 0.8 of the measured value, and 0.65 to 1.1 for eight in ten. About a quarter of those were measured as diffusivities, which we multiplied by our own heat capacities. For 19 oxide and nitride films the median was 0.8 too, but that range was 0.5 to 1.6, and it predicted the changes between one laboratory's films no better than assuming none. In–Zn and In–Ga–Zn oxides read 0.45 to 0.75, and no oxide of Hf or Zr could be checked. Other temperatures are nearly unchecked, and the cold values can be much lower still, as Si₃N₄'s was at 100 K.", "numerical_tests": "In tests on three to fourteen oxide cells each, other k-points, a higher cutoff or HSE06 moved the value at 300 K by under 2%. Twice the atoms moved Al₂O₃'s by 2%, and SiO₂'s by −1 ± 8%. VASP's force constants, with our own sum, agreed within 3% in two cells.", "cautions": ["Some of these results are doubtful; see the notes after them."], "at_300_k_w_per_m_k": 1.1, "its_standard_error_over_the_cells": 0.02, "by_cell_at_300_k_w_per_m_k": {"1": 1.11, "2": 1.15, "3": 1.06, "4": 1.17, "5": 1.1, "6": 1.0}, "thermal_diffusivity_at_300_k_mm2_per_s": 0.444, "by_temperature_w_per_m_k": {"100 K": 0.414, "150 K": 0.655, "200 K": 0.846, "250 K": 0.991, "300 K": 1.1, "400 K": 1.24, "500 K": 1.32, "600 K": 1.37}, "notes_on_the_results": {"cautions": ["In cell 2, some interpolated modes away from Γ are imaginary, and are left out."]}}, "minimum_thermal_conductivity": {"method": "Cahill and Pohl's formula, for comparison, with the speeds of sound from Voigt's averages of VASP's r²SCAN+rVV10 elastic constants. For those a learned potential proposed how the ions follow a strain.", "known_error": "For about 75 oxides and nitrides, the value at 300 K was a median 1.0 times the measured one, and 0.7 to 1.6 for eight in ten. Such cells' Young's moduli average about a fifth under the measured ones, so the speeds are probably a tenth low.", "longitudinal_and_transverse_speeds_km_per_s": [6.44, 3.45], "at_300_k_w_per_m_k": 1.2, "at_high_temperature_w_per_m_k": 1.5}, "thermodynamics": {"method": "Our harmonic sums over the same r²SCAN+rVV10 modes of our DFT code, at constant volume.", "known_error": "They weren't checked against measurements. They leave out anharmonicity, expansion, the glass transition and the configurational entropy.", "heat_capacity_j_per_g_k": {"100 K": 0.161, "150 K": 0.271, "200 K": 0.367, "250 K": 0.445, "300 K": 0.506, "400 K": 0.589, "500 K": 0.639, "600 K": 0.67}, "vibrational_entropy_at_300_k_j_per_k_and_mole_of_atoms": 14.8, "zero_point_energy_mev_per_atom": 85.4}, "vibrations": {"method": "Our sums over the same harmonic r²SCAN+rVV10 modes and Allen–Feldman diffusivities of our DFT code, with the cells pooled. A participation ratio is 1 where all atoms share a mode's energy equally.", "known_error": "They weren't checked against measurements. In four cells of various glasses, VASP's wavenumbers agreed within about 5 cm⁻¹ (root mean square). So small a cell describes the lowest band poorly, and overstates a localised mode's participation ratio.", "columns": ["per cent of the modes", "their mean diffusivity in mm²/s", "per cent of the conductivity at 300 K", "their mean participation ratio at Γ", "per cent of the infrared intensity at Γ, by the Born charges of every cell"], "by_wavenumber_per_cm": {"0 to 100": [4.4, 0.724, 10.7, 0.13, 0.5], "100 to 200": [11.9, 0.473, 18.1, 0.31, 2.8], "200 to 300": [14.4, 0.492, 21.2, 0.46, 7.7], "300 to 400": [14.4, 0.487, 18.7, 0.46, 11.1], "400 to 500": [12.8, 0.426, 12.6, 0.43, 14.4], "500 to 600": [12.0, 0.364, 8.5, 0.39, 17.5], "600 to 700": [10.2, 0.286, 4.6, 0.33, 19.0], "700 to 800": [9.6, 0.252, 3.1, 0.27, 14.7], "800 to 900": [7.2, 0.26, 1.8, 0.2, 9.1], "900 to 1000": [3.0, 0.223, 0.5, 0.1, 2.9], "1000 to 1100": [0.2, 0.05, 0.0, 0.02, 0.4]}}, "dielectric_response": {"method": "Perturbation theory in r²SCAN+rVV10 by our DFT code, on a shifted 2×2×2 mesh, with the ions' part from the harmonic modes at Γ. One soft mode can dominate that part in a cell, so these are medians over every cell.", "known_error": "These weren't themselves checked against measurements. In 356 oxide cells both constants were a median 2% above those of a method in VASP, whose static constant erred by about 25% against measured oxides. That one was 1.6 to 1.8 times too high for five of nine films with much La or Zr, and only 0.4 to 0.6 of the four highest measured constants, those of Nb₂O₅, SrTa₂O₆, LaLuO₃ and a bismuth borate.", "electronic_dielectric_constant": 3.19, "static_dielectric_constant": 11.1, "mean_born_charges_e": {"Al": 2.85, "Hf": 4.54, "O": -2.01}}, "run_times": ["r²SCAN+rVV10 relaxation, perturbation theory with a field and Allen–Feldman sums in our DFT code, 6 runs (99 to 102 atoms): 357 to 477 s each on 16 vCPUs (AMD EPYC)."]}